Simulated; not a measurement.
{"formula": "La6C2NSe3", "space_group": "C2/m", "property": "optical response and colour of a metal", "method": {"name": "r²SCAN", "program": "dft", "known_error": "In our tests on 21 metals, its reflectance near 633 nm missed the measured one by 4 percentage points in the median, but by 19 to 28 in copper, TiN and AuAl₂, and in an earlier test by 38 in VN."}, "notes": ["The spectrum is that of independent particles, without local fields or spin–orbit coupling. The free electrons' damping isn't calculated, but taken as 0.1 eV. The transitions between bands are smeared by 0.1 eV, and their lifetimes, which would smooth peaks and dips, are left out.", "A reflectance is a flat surface's at normal incidence, and the colour is that of its mirror reflection in daylight. They and ε are means over polarisations. The film is free-standing and has that mean ε, and the sunlight is AM1.5G. The sphere is far smaller than the wavelength, and a value for a range is a mean over photon energy. The dip is the lowest clear local minimum from 390 to 750 nm, and its place is only rough.", "r²SCAN misplaces the f levels of La, so the transitions from or to them are unreliable.", "The lowest plasmon is taken as the first energy at which ε₁ rises through zero with an ε₂ under 2, or under 5 if that zero is sharp. The strongest peak of energy loss can lie far higher."], "structure": {"cell": {"a": 6.931, "b": 12.003, "c": 7.357, "beta": 108.3}, "sites": [["La", "4i", 0.2629, 0, 0.7922], ["La", "8j", 0.2347, 0.1658, 0.2069], ["C", "4g", 0, 0.3336, 0], ["N", "2a", 0, 0, 0], ["Se", "2d", 0, 0.5, 0.5], ["Se", "4h", 0, 0.1678, 0.5]], "relaxed_in": "r²SCAN", "starting_structure": "a calculated one from the Alexandria database"}, "values": {"unscreened_plasma_energy_of_free_electrons_eV": 2.73, "least_unscreened_plasma_energy_over_polarisations_eV": 2.55, "polarisation_of_plasmon_and_onset": "in the direction in which the crystal conducts best", "lowest_plasmon_eV": 0.88, "interband_onset_eV": null, "width_of_clear_window_above_plasmon_eV": 0.13, "reflectance_percent": {"450 nm": 26, "550 nm": 22, "633 nm": 23, "650 nm": 24}, "permittivity_at_633_nm": {"ε1": 5.4, "ε2": 4.4}, "dip_in_reflectance": {"wavelength_nm": 540, "reflectance_percent": 22}, "interband_ε2": {"0.5 eV": 0.63, "0.75 eV": 0.15, "1 eV": 0.92, "1.25 eV": 3.3, "1.5 eV": 5.2, "2 eV": 4.2, "3 eV": 4.8, "5 eV": 7.7}, "colour_CIELAB": {"L*": 55, "a*": 3, "b*": -5, "C*": 6}, "sunlight_absorbed_by_an_opaque_piece_percent": 71, "daylight_through_a_10_nm_film_percent": 65, "width_of_hyperbolic_range_eV": 0.0, "absorption_of_a_small_sphere_in_water_um2_per_um3": {"400 to 700 nm": 8.7, "700 to 1350 nm": 5.4}, "mean_interband_ε2_from_800_to_2500_nm": 1.9}, "ground_state": {"method": "r²SCAN", "program": "dft", "energy_above_hull_meV_per_atom": 28, "magnetic_order": "none"}, "notes_on_the_results": {"notes": ["The free electrons' plasma energy is 2.73 eV (2.9 at 7° from a, 2.8 along b and 2.6 nearly perpendicular to the ab plane). The plasmon is given for light polarised in the direction in which the crystal conducts best. With the transitions between bands, the lowest plasmon lies at 0.88 eV, where that polarisation's ε₁ rises through zero and ε₂, with the free electrons' part, is 1.4.", "Up to 8 eV, the mean ε₂ of the transitions between bands has local peaks of 5.4 at 1.6 eV, 6.6 at 3.7 eV, 8.8 at 4.8 eV and 9.8 at 6.6 eV. For light polarised in the direction in which the crystal conducts best, the ε₂ of the transitions between bands is already over 1 at 0.3 eV, the lowest energy that is looked at, so no onset is given. But it falls under 1 higher up. Counting only energies below 5 eV, it stays there longest from 0.40 eV, and that stretch ends at 1.01 eV. It stays under 1 from the plasmon up to 1.01 eV, which is a clear window of 0.13 eV.", "Between 0.5 and 5 eV, a small sphere of it in water absorbs with its most prominent peak at 0.79 eV, where its cross-section for each volume is 35 μm² per μm³ and ε is −3.4 + 1.7i for the polarisation that absorbs most. The sphere's plasmon needs ε₁ near −3.5 and a small ε₂.", "From 6.37 eV to 6.70 eV, ε₁ is negative for one polarisation and positive for another, and that is the widest of several such stretches. But to count as hyperbolic it has to be larger in size than ε₂ in both, and no such range is 0.05 eV wide. Within that stretch it comes nearest at 6.58 eV, where ε is −1.5 + 8.9i perpendicular to the ab plane and 1.7 + 10i along a."]}, "run_times": {"this_property": ["r²SCAN single point with independent-particle optics (12 atoms, 216 k-points, 108-point k-mesh for the optics, 218 bands, k·p interpolation between the k-points): 81 s on 16 vCPUs (AMD EPYC)."]}}